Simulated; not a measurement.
{"formula": "NaZnP", "space_group": "P4/nmm", "property": "point defect", "of": {"defect": "P on Zn's site"}, "method": {"name": "HSE06 supercell at one k-point, with the atoms held where r²SCAN left them after a search in PBEsol, and corrected for its size", "program": "VASP 6.6.1, with our DFT code for the band gap and the permittivities, and pydefect 0.10.1 for the correction"}, "notes": ["Charges from +3 to −3 were calculated, in a supercell of 48 atoms whose images lie 10.6 Å apart. There, at one mean-value k-point, away from Γ, VASP relaxed 26 defect structures with PBEsol, and then, with r²SCAN, the best at each charge that the defect held. A relaxation stops, often at its first step in the second functional, once it is predicted to gain under 4 meV more in the first or 8 meV in the second, and that gain is counted. One that runs out of steps may have up to 50 meV left. The size correction (after Kumagai and Oba) uses a static permittivity of 10.8 to 18.2 by axis.", "The remaining notes are on the crystal's structure and ground state.", "A real form can lie above another if it is made at high pressure or temperature. DFT can also misrank two forms, as r²SCAN puts rutile above anatase, and hcp Co above bcc.", "The gap in r²SCAN is typically 20 to 30% too narrow, by our tests."], "caution": "Some of these results are doubtful; see the notes after them.", "structure": {"origin_choice": 2, "cell": {"a": 4.03, "c": 6.864}, "sites": [["Na", "2c", 0.25, 0.25, 0.3552], ["Zn", "2a", 0.75, 0.25, 0], ["P", "2c", 0.25, 0.25, 0.7886]], "relaxed_in": "r²SCAN", "starting_structure": "a calculated one from the Materials Project"}, "values": {"host_band_gap_eV": 1.77, "stable_charges": [3, 2, 1, -1, -3], "further_charges_may_be_stable": true, "transition_levels": [{"charges": "+3/+2", "above_valence_band_eV": 0.42, "below_conduction_band_eV": 1.34}, {"charges": "+2/+1", "above_valence_band_eV": 0.45, "below_conduction_band_eV": 1.32}, {"charges": "+1/-1", "above_valence_band_eV": 0.58, "below_conduction_band_eV": 1.19}, {"charges": "-1/-3", "above_valence_band_eV": 1.48, "below_conduction_band_eV": 0.29}]}, "ground_state": {"method": "r²SCAN", "program": "our DFT code", "energy_above_hull_meV_per_atom": 21, "magnetic_order": "none"}, "notes_on_the_results": {"notes": ["VASP then ran HSE06 on seven of the defect's structures and on the perfect cell, with the atoms held. Those are the states that were stable in r²SCAN or might become so, and the hybrid hasn't tested any other charge. The valence-band top is the perfect cell's highest level, moved by r²SCAN's step from its k-point to the true top, and the gap of 1.8 eV is HSE06's by our DFT code.", "As the Fermi level rises through the gap, the defect's charge goes from +3 to +2, then +1, then −1, then −3. (+3/+2) lies 0.42 eV above the valence-band top and 1.34 eV below the conduction-band bottom. (+2/+1) lies 0.45 eV above the valence-band top and 1.32 eV below the conduction-band bottom. (+1/−1) lies 0.58 eV above the valence-band top and 1.19 eV below the conduction-band bottom. It takes more than one electron at once (negative U), and there the charge 0 lies 0.36 eV higher. (−1/−3) lies 1.48 eV above the valence-band top and 0.29 eV below the conduction-band bottom. It takes more than one electron at once, but there the charge −2 lies 0.06 eV higher, so near that a negative U isn't shown.", "Counting from the valence-band top, the study from r²SCAN's energies, in the same gap, has (+3/+2) at 0.31 eV; (+2/+1) at 0.39 eV; (+1/−1) at 0.51 eV; (−1/−3) at 1.37 eV.", "At a charge of +3, it has 4 P at 2.21 Å and 4 Zn at 3.01 Å, where Zn had 4 P at 2.48 Å and 4 Zn at 2.85 Å. At a charge of +2, with one unpaired electron and 62% of the atoms' spin on five P, it has 4 P at 2.33 Å and 4 Zn at 2.96 Å, where Zn had 4 P at 2.48 Å and 4 Zn at 2.85 Å. At a charge of +1, it has 4 P at 2.43 to 2.46 Å and 4 Zn at 2.92 Å, where Zn had 4 P at 2.48 Å and 4 Zn at 2.85 Å. At a charge of −1, it has 1 P at 2.21 Å and 3 Zn at 2.41 to 2.51 Å, where Zn had 4 P at 2.48 Å and 4 Zn at 2.85 Å (of which 2 Zn are now 4.56 Å away and 3 P are now 4.05 to 4.16 Å away), and lies 2.4 Å off the site, and one P atom has moved 2.2 Å away from the defect's site, and two P have formed a bond of 2.26 Å. At a charge of −3, it has 1 P at 2.07 Å and 3 Zn at 2.30 to 2.33 Å, where Zn had 4 P at 2.48 Å and 4 Zn at 2.85 Å (of which 2 Zn are now 4.47 Å away and 3 P are now 3.90 to 4.20 Å away), and lies 2.2 Å off the site, and one P atom has moved 1.3 Å away from the defect's site.", "That near the conduction-band bottom, and at so high a charge, (−1/−3) may not lie in the gap at all, given the error of the correction for the cell's size.", "At a charge of −1 and −3 it has moved so far that it is really an interstitial beside a vacancy. Only the nearest neighbours are listed, so longer bonds may be left out.", "The charge +2 is stable by only 0.02 eV, which is within this method's error, so it may not be stable at all.", "The remaining notes are on the crystal's structure and ground state.", "The crystal lies 21 meV per atom above another structure of this formula, one built by analogy with a form of KZnP, in space group P6_3/mmc."], "on_the_method": {"known_error": "This sort of defect wasn't checked systematically, but donors' levels deeper than 0.1 eV were 0.3 eV from measured ones on average, and anion vacancies' 0.5 eV."}}, "run_times": {"this_property": ["Our DFT code, r²SCAN single point (6 atoms, 96 k-points): 4 s on 4 vCPUs (AMD EPYC).", "Our DFT code, HSE06 single point with band energies (6 atoms, 128 k-points, bands at 3 k-points): 28 s on 16 vCPUs (AMD EPYC).", "Our DFT code, r²SCAN single point with band energies (6 atoms, 245 k-points, bands at 4 k-points): 4 s on 4 vCPUs (AMD EPYC).", "Our DFT code, r²SCAN DFPT Γ-point phonons, permittivity and Born charges with their ground state (6 atoms, 192 k-points, 1,352-point k-mesh for the density and further k-points of its own for the field's response): 36 s on 16 vCPUs (Intel Xeon).", "pydefect, finite-size charge corrections, 35 runs: 2 to 3 s each on 4 vCPUs, summing to 85 s.", "Its runs, timed or not, include those on the perfect crystal, and the semilocal search for the defect's structures."]}}